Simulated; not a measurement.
{"formula": "Sc5Ge2Sb", "space_group": "I4/mcm", "property": "magnetic ground state among collinear orders", "method": {"name": "r²SCAN", "program": "dft", "known_error": "On metals with no moment on V to Ni or in an f shell in our tests, it told rightly whether a magnet has a net moment or is an antiferromagnet in 4 of 7, gave moments to 7 of 18 that have no magnetic order, and made weak magnets' moments several times too large. Its competing phases and elements may have used any of our builds. Put on one zero, their energies agreed within 0.13 meV per atom in nine of ten, but about one magnetic run in fifty ended in another state."}, "notes": ["The moments are spins alone, and a site's is that within a sphere whose radius is about 0.4 of its atom's shortest bond.", "A label such as Sc1 counts that element's sites, in the structure's order.", "The values with spin–orbit coupling rest on a further run, with no atom moved and the spins started along c. All the others leave it out.", "The polarisation is averaged over about 0.1 eV.", "r²SCAN can give a metal moments that are too large, or that the real one lacks, and can choose the wrong order."], "caution": "Some of these results are doubtful; see the notes after them.", "values": {"magnetic_order": "ferromagnetic", "kind_of_order_is_decided_in_this_method": true, "net_moment_μB_per_formula_unit": 2.07, "magnetisation_T": 0.14, "site_moments_μB": {"Sc1": 0.27, "Sc2": 0.22, "Ge": -0.03, "Sb": -0.05}, "spin_polarisation_at_fermi_level_percent": 65, "with_spin_orbit": {"sizes_of_spin_moments_μB": {"Sc": 0.23}, "net_spin_moment_μB_per_formula_unit": 2.08}, "without_it_on_the_same_k_points": {"sizes_of_spin_moments_μB": {"Sc": 0.23}, "net_spin_moment_μB_per_formula_unit": 2.08}, "list_of_orders": [{"order": "parallel spins", "energy_meV_per_magnetic_atom": 0}, {"order": "spins opposed in none of the Sc2–Sc2 pairs at 3.25 Å and all at 3.64 Å (0.2 μB on only 4/5 of the Sc)", "energy_meV_per_magnetic_atom": 10.3}, {"order": "spins opposed in all of the Sc2–Sc2 pairs at 3.25 Å and all at 3.64 Å (0.2 μB on only 4/5 of the Sc)", "energy_meV_per_magnetic_atom": 15.0}]}, "structure": {"cell": {"a": 7.298, "c": 12.754}, "sites": [["Sc", "4c", 0, 0, 0], ["Sc", "16l", 0.1574, 0.6574, 0.1427], ["Ge", "8h", 0.3544, 0.8544, 0], ["Sb", "4a", 0, 0, 0.25]], "relaxed_in": "r²SCAN", "starting_structure": "a calculated one from the Alexandria database"}, "ground_state": {"method": "r²SCAN", "program": "dft", "energy_above_hull_meV_per_atom": 51}, "notes_on_the_results": {"notes": ["By their coarse meshes of k-points, the list's energies can be several meV off.", "This is the lowest state found from 15 collinear starts. The list's distances and energies, per Sc, are from rougher runs with fewer k-points, on the structure relaxed from parallel spins. With the two compared states relaxed and with the full k-points, the best other state lies 9.5 meV per Sc higher. The list leaves out further states, from +19.4 up."]}}